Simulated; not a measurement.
{"formula": "Na2WTe4O12", "space_group": "C2/c", "property": "orbital make-up of the electronic states", "method": {"name": "r²SCAN, with Löwdin's projections of the states", "program": "our DFT code", "known_error": "In our tests on 61 crystals, our DFT code and VASP agreed within 0.05 eV on a centre and 1 point on a share nine times in ten, but another choice of orbitals often changes a share by 10 to 60% of itself, and typically moves a centre by 0.1 eV, or by 0.3 for an early metal's d and 0.7 for a metal's p."}, "notes": ["Our DFT code projects the states on free atoms' orbitals, made orthogonal by Löwdin's method, and our own script averages over energy, so counts and shares are approximate.", "A shell's centre is the mean energy of the middle 80% of its filled states, over all its element's atoms, and its marks are the means around their 10% and 90% points. Its count includes its share of the bonds, so a formally empty shell has one too.", "What a shell has below the lowest energy that is counted, as in the 2s bands of N, O and F, is left out, so its count can be short.", "Energies are from the valence-band top, and states are counted down to −12 eV, or −17 for Te 5s. A shell may have gaps between its marks, so its centre is a mean and needn't be a level. Weight in a distant band can pull a mark far out, and the centre too.", "The shares of the highest filled and the lowest empty state are means over any states that are degenerate with them. Those within 0.3 eV can differ, since a flatter band nearby can outweigh that state.", "The rest of the states lies in shells that aren't named, such as most elements' outer s, or in no orbital, as between the atoms. Most metals' empty p shells aren't projected on, so their neighbours' counts and shares take in part of that weight.", "These states are calculated without spin–orbit coupling, which would split Te 5p and W 5d.", "The remaining notes are on the crystal's structure and ground state.", "In a wide-gap oxide of Ti, V, Nb, Ta, Mo or W, the gap in r²SCAN is typically 0 to 15% below the measured edge of absorption, by our tests."], "structure": {"cell": {"a": 17.386, "b": 5.754, "c": 11.294, "beta": 104.73}, "sites": [["Na", "8f", 0.2117, 0.2347, 0.2661], ["W", "4e", 0, 0.3378, 0.25], ["Te", "8f", 0.0954, 0.2146, 0.5971], ["Te", "8f", 0.1561, 0.3234, 0.936], ["O", "8f", 0.0134, 0.3777, 0.6361], ["O", "8f", 0.0246, 0.1437, 0.1442], ["O", "8f", 0.1092, 0.398, 0.339], ["O", "8f", 0.1596, 0.1484, 0.7533], ["O", "8f", 0.1628, 0.4876, 0.5899], ["O", "8f", 0.2431, 0.0741, 0.0731]], "relaxed_in": "r²SCAN", "starting_structure": "a measured one from the Crystallography Open Database"}, "values": {"filled_shells": {"W 5d": {"electrons_per_atom": 3.1, "centre_eV": -4.41, "lower_mark_eV": -6.3, "upper_mark_eV": -2.6}, "Te 5s": {"electrons_per_atom": 1.4, "centre_eV": -8.08, "lower_mark_eV": -10.9, "upper_mark_eV": -0.7}, "Te 5p": {"electrons_per_atom": 1.9, "centre_eV": -4.34, "lower_mark_eV": -6.5, "upper_mark_eV": -1.1}, "O 2p": {"electrons_per_atom": 5.0, "centre_eV": -2.73, "lower_mark_eV": -6.1, "upper_mark_eV": -0.8}}, "shares_within_0.3_eV_of_the_valence_band_top_percent": {"O 2p": 70, "Te 5s": 14, "Te 5p": 13, "W 5d": 1, "the rest": 3}, "shares_within_0.3_eV_of_the_conduction_band_bottom_percent": {"W 5d": 45, "O 2p": 24, "Te 5p": 22, "Te 5s": 1, "the rest": 9}, "shares_of_the_highest_filled_state_percent": {"O 2p": 71, "Te 5s": 14, "Te 5p": 13, "the rest": 3}, "shares_of_the_lowest_empty_state_percent": {"W 5d": 47, "O 2p": 25, "Te 5p": 21, "the rest": 7}}, "ground_state": {"method": "r²SCAN", "program": "our DFT code", "energy_above_hull_meV_per_atom": 0, "magnetic_order": "none"}, "run_times": {"this_property": ["Our DFT code, r²SCAN single point with density of states (38 atoms, 75 k-points, 500-point k-mesh for the density of states): 2.3 min on 16 vCPUs (AMD EPYC)."]}}